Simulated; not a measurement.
{"formula": "AlSnP14", "space_group": "Pnma", "property": "Mössbauer parameters", "of": {"nucleus": "119Sn"}, "method": {"name": "r²SCAN", "program": "dft", "known_error": "In our tests its isomer shifts missed 27 measured ones by 0.12 mm/s on average, and its splittings were typically a quarter off, and too large for tin(II)."}, "notes": ["The parameters are for atoms at rest. Velocities are for the γ ray of 23.87 keV. The splitting has the sign of eQVzz, for the excited level's tabulated quadrupole moment Q of −132 mb (Stone, IAEA, INDC(NDS)-0833, 2021).", "The isomer shift is against CaSnO₃ or SnO₂, from the density at the nucleus by a straight line that is fitted to the measured shifts of 27 sites. How well it ranks similar crystals hasn't been tested.", "Spin–orbit coupling is left out, which can move the gradients at and beside Sn. In our tests it moved some heavy elements' by next to nothing, and Bi's in Bi₂Se₃ by over half."], "values": {"sites": {"Sn": {"isomer_shift_mm_per_s": 3.38, "quadrupole_splitting_mm_per_s": 1.46, "Vzz_1e21_V_per_m2": -17.4, "asymmetry": 0.25, "Vzz_axis": "at 25° to its shortest bond (to P)"}}}, "structure": {"cell": {"a": 12.822, "b": 9.761, "c": 10.687}, "sites": [["Al", "4c", 0.1703, 0.25, 0.0103], ["Sn", "4c", 0.3264, 0.25, 0.4205], ["P", "4c", 0.0254, 0.25, 0.1535], ["P", "4c", 0.0968, 0.25, 0.6066], ["P", "4c", 0.314, 0.25, 0.1595], ["P", "4c", 0.4514, 0.25, 0.7812], ["P", "8d", 0.0268, 0.5796, 0.1445], ["P", "8d", 0.0567, 0.0803, 0.2882], ["P", "8d", 0.0893, 0.5756, 0.5921], ["P", "8d", 0.1424, 0.0515, 0.8797], ["P", "8d", 0.1911, 0.0791, 0.682]], "relaxed_in": "r²SCAN", "starting_structure": "a guess, made by putting other elements into another crystal's structure, and relaxing or resizing it with learned potentials"}, "ground_state": {"method": "r²SCAN", "program": "dft", "energy_above_hull_meV_per_atom": 54, "magnetic_order": "none"}, "notes_on_the_results": {"notes": ["By Löwdin's projections, Sn's valence shell holds 1.82 s and 1.90 p electrons, of which the p orbital along the axis of Vzz holds 0.75 electrons, and the two across it 0.57 each on average. These counts move charge from anions to cations, so they compare only between sites with like neighbours, and to about 0.03 electron. In our tests an imbalance of under 0.2 electron followed the gradient poorly. In a few test crystals an s electron was worth about +3.6 mm/s of shift, and a p electron −0.4.", "The remaining notes are on the crystal's structure and ground state.", "The ground state's Fermi level lies about 0.4 eV above a gap of about 1.2 eV, with 4 electrons between them for every 64 atoms."]}, "run_times": {"this_property": ["r²SCAN single point with electric field gradients, 2 runs (64 atoms): 36 s (54 k-points) and 39 s (72 k-points) on 16 vCPUs (AMD EPYC).", "r²SCAN single point (64 atoms, 72 k-points): 2.0 min on 16 vCPUs (AMD EPYC).", "Together these used 53 vCPU-minutes."]}}